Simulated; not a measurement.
{"formula": "BaMg30FeO32", "space_group": "P4/mmm", "property": "magnetic ground state among collinear orders", "method": {"name": "r²SCAN+U (U = 2.5 eV on Fe)", "program": "dft", "known_error": "On oxides and halides with a U in our tests, it told rightly whether a magnet has a net moment or is an antiferromagnet in 158 of 184, missed measured ordered moments by 0.3 μB on average, and gave an order to 10 of 11 that really have none. Its competing phases and elements may have used any of our builds. Put on one zero, their energies agreed within 0.13 meV per atom in nine of ten, but about one magnetic run in fifty ended in another state."}, "notes": ["The moments are spins alone, and a site's is that within a sphere whose radius is about 0.4 of its atom's shortest bond.", "A label such as O1 counts that element's sites, in the structure's order.", "In our tests on oxides, the gap in r²SCAN with a U missed measured ones by 0.5 eV on average, and was about as often too wide as too narrow."], "caution": "Some of these results are doubtful; see the notes after them.", "structure": {"cell": {"a": 8.569, "c": 8.529}, "sites": [["Ba", "1a", 0, 0, 0], ["Mg", "1c", 0.5, 0.5, 0], ["Mg", "1d", 0.5, 0.5, 0.5], ["Mg", "2e", 0, 0.5, 0.5], ["Mg", "2f", 0, 0.5, 0], ["Mg", "4j", 0.2574, 0.2574, 0], ["Mg", "4k", 0.2501, 0.2501, 0.5], ["Mg", "8s", 0.2594, 0, 0.257], ["Mg", "8t", 0.2511, 0.5, 0.2512], ["Fe", "1b", 0, 0, 0.5], ["O", "2g", 0, 0, 0.2778], ["O", "2h", 0.5, 0.5, 0.2511], ["O", "4i", 0, 0.5, 0.2541], ["O", "4l", 0.2784, 0, 0], ["O", "4m", 0.2629, 0, 0.5], ["O", "4n", 0.2557, 0.5, 0], ["O", "4o", 0.2525, 0.5, 0.5], ["O", "8r", 0.2492, 0.2492, 0.2495]], "relaxed_in": "r²SCAN+U (U = 2.5 eV on Fe)", "starting_structure": "a calculated one from the Materials Project"}, "values": {"magnetic_order": "ferromagnetic", "kind_of_order_is_decided_in_this_method": false, "net_moment_μB_per_formula_unit": 4.0, "magnetisation_T": 0.074, "site_moments_μB": {"Fe": 3.25, "O1": 0.05, "O5": 0.04}, "list_of_orders": [{"order": "spins opposed in all of the Fe–Fe pairs at 8.53 Å and all at 8.57 Å", "energy_meV_per_magnetic_atom": -0.5}, {"order": "spins opposed in all of the Fe–Fe pairs at 8.53 Å and half at 8.57 Å", "energy_meV_per_magnetic_atom": -0.5}, {"order": "spins opposed in all of the Fe–Fe pairs at 8.53 Å and none at 8.57 Å", "energy_meV_per_magnetic_atom": -0.5}, {"order": "spins opposed in none of the Fe–Fe pairs at 8.53 Å and all at 8.57 Å", "energy_meV_per_magnetic_atom": 0.0}, {"order": "parallel spins", "energy_meV_per_magnetic_atom": 0}]}, "ground_state": {"method": "r²SCAN+U", "program": "dft", "energy_above_hull_meV_per_atom": 90}, "notes_on_the_results": {"notes": ["By their coarse meshes of k-points, the list's energies can be several meV off.", "The lowest calculated mixture of competing phases rests on the fitted energy of Fe, with which that metal's compounds are usually off by 0.1 eV for each of its atoms, and seldom by over 0.3. Alloys and other metal-rich compounds of Fe are left out in r²SCAN+U, and one of them might lower the mixture.", "The magnetic order is undecided, since the lowest states are too close to rank with confidence. One of them has opposed spins and no net moment, and the values are for another. The spins lie 8.5 Å or more apart and hardly couple, so they would be paramagnetic at all but the lowest temperatures.", "No state is clearly lower than this one, of those found from seven collinear starts. The list's distances and energies, per Fe, are from rougher runs with fewer k-points, on the structure relaxed from parallel spins. With the full k-points, and relaxed only where that promised a gain, the best other state lies 0.5 meV per Fe lower. That is so slight that parallel spins are shown by convention. The list leaves out further states, from 0.0 up.", "The electrons with a U may settle in several states, and this is the lowest that a search found in this cell."]}}